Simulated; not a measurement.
{"formula": "Hf2TiNi3PdAs4", "space_group": "Pm", "property": "relaxed structure and formation energy", "method": {"name": "r²SCAN", "program": "dft", "known_error": "On compounds other than oxides and halides in our tests, it missed measured formation enthalpies by 0.06 eV per atom and volumes by 1.6% on average. Its competing phases and elements may have used any of our builds. Put on one zero, their energies agreed within 0.13 meV per atom in nine of ten, but about one magnetic run in fifty ended in another state."}, "notes": ["A learned potential took the relaxation's first steps, and DFT finished it. No distortion of lower symmetry was looked for, except any that an order of spins or orbitals brings, so the crystal may be unstable against one.", "The values with spin–orbit coupling rest on a further run, with no atom moved. All the others leave it out.", "The hull is built from a list of measured and predicted phases of these elements, in the same method. Most of those were relaxed by a learned potential and then loosely by DFT, which in a few left the potential's cell as it was.", "In our tests the cohesive energies of 22 transition metals missed by 0.4 eV per atom on average, and a compound carries its elements' errors in proportion.", "The states at the Fermi level are averaged over about 0.1 eV.", "A label such as Hf1 counts that element's sites, in the structure's order.", "The formation energy is relative to hcp Hf, ω-Ti (lower in r²SCAN than its usual form), ferromagnetic fcc Ni, fcc Pd (ferromagnetic in r²SCAN, unlike the real metal; the moments lower that metal by about 10 meV per Pd atom) and black As (not its usual form).", "Our list of phases has no other structure of this formula, so none was compared."], "structure": {"cell": {"a": 6.382, "b": 3.77, "c": 7.282, "beta": 90.38}, "sites": [["Hf", "1a", 0, 0, 0], ["Hf", "1b", 0.0702, 0.5, 0.3841], ["Ti", "1a", 0.5133, 0, 0.8791], ["Ni", "1a", 0.9097, 0, 0.6325], ["Ni", "1b", 0.1541, 0.5, 0.7496], ["Ni", "1b", 0.6964, 0.5, 0.1276], ["Pd", "1a", 0.3932, 0, 0.2657], ["As", "1a", 0.297, 0, 0.5939], ["As", "1a", 0.7785, 0, 0.3221], ["As", "1b", 0.3027, 0.5, 0.0504], ["As", "1b", 0.7746, 0.5, 0.7944]], "relaxed_in": "r²SCAN", "before_relaxation": {"source": "a calculated one from the Open Quantum Materials Database", "space_group": "Pm", "cell": {"a": 6.387, "b": 3.795, "c": 7.348, "beta": 90.19}, "sites": [["Hf", "1a", 0, 0, 0], ["Hf", "1b", 0.0723, 0.5, 0.382], ["Ti", "1a", 0.5138, 0, 0.8776], ["Ni", "1a", 0.911, 0, 0.6317], ["Ni", "1b", 0.1596, 0.5, 0.7472], ["Ni", "1b", 0.6965, 0.5, 0.1275], ["Pd", "1a", 0.394, 0, 0.2621], ["As", "1a", 0.3036, 0, 0.5905], ["As", "1a", 0.7792, 0, 0.323], ["As", "1b", 0.3035, 0.5, 0.048], ["As", "1b", 0.7753, 0.5, 0.7937]]}}, "values": {"formation_energy_eV_per_atom": -0.793, "energy_above_hull_meV_per_atom": 9, "cohesive_energy_eV_per_atom": 5.06, "band_gap_eV": 0.0, "states_at_fermi_level_per_eV_per_atom": 0.11, "unenhanced_sommerfeld_coefficient_mJ_per_K2_per_mol_of_atoms": 0.27, "density_g_per_cm3": 9.36, "volume_Å3_per_atom": 15.93, "magnetic_order": "none", "formation_energy_with_spin_orbit_eV_per_atom": -0.792, "band_gap_with_spin_orbit_eV": 0.0, "states_at_fermi_level_with_spin_orbit_per_eV_per_atom": 0.12, "dimensions_of_bonding": 3, "is_polar": true, "nearest_neighbours_Å": {"Ni–As": 2.38, "Pd–As": 2.47, "Ti–As": 2.49, "Hf–As": 2.69}, "neighbours": {"Hf1": "5 As (2 at 2.72, 1 at 2.75 and 2 at 2.80 Å), 5 Ni (1 at 2.73, 2 at 2.80 and 2 at 2.86 Å), 1 Pd at 3.16 Å, 2 Ti at 3.22 and 3.40 Å and 2 Hf at 3.40 Å [1 more As at 3.52 Å]", "Hf2": "5 As (2 at 2.69, 2 at 2.82 and 1 at 2.86 Å), 4 Ni (1 at 2.71, 2 at 2.81 and 1 at 3.02 Å), 2 Pd at 2.93 Å and 2 Hf at 3.40 Å [1 more As at 3.54 Å]", "Ti": "5 As (1 at 2.49, 2 at 2.59 and 2 at 2.63 Å), 5 Ni (2 at 2.86 and 3 at 3.11 Å), 1 Pd at 2.92 Å and 2 Hf at 3.22 and 3.40 Å", "Ni1": "4 As (2 at 2.39, 1 at 2.41 and 1 at 2.49 Å), 2 Ni at 2.59 Å, 3 Hf (1 at 2.73 and 2 at 2.81 Å) and 1 Ti at 3.11 Å [NiAs₄ tetrahedron, angles 104 to 115°]", "Ni2": "4 As (3 at 2.38 and 1 at 2.45 Å), 2 Ni at 2.59 Å, 3 Hf (1 at 2.71 and 2 at 2.80 Å) and 2 Ti at 3.11 Å [NiAs₄ tetrahedron, angles 104 to 116°]", "Ni3": "4 As (2 at 2.41, 1 at 2.48 and 1 at 2.57 Å), 2 Ti at 2.86 Å, 3 Hf (2 at 2.86 and 1 at 3.02 Å) and 2 Pd at 2.89 Å", "Pd": "4 As (1 at 2.47, 1 at 2.49 and 2 at 2.52 Å), 2 Ni at 2.89 Å, 1 Ti at 2.92 Å and 3 Hf (2 at 2.93 and 1 at 3.16 Å)", "As1": "3 Ni (2 at 2.38 and 1 at 2.49 Å), 1 Pd at 2.47 Å, 1 Ti at 2.49 Å and 2 Hf at 2.82 Å", "As2": "3 Ni at 2.41 Å, 1 Pd at 2.49 Å and 3 Hf (2 at 2.69 and 1 at 2.75 Å)", "As3": "2 Ni at 2.38 and 2.57 Å, 2 Pd at 2.52 Å, 2 Ti at 2.63 Å and 3 Hf (2 at 2.72 and 1 at 2.86 Å)", "As4": "4 Ni (2 at 2.39, 1 at 2.45 and 1 at 2.48 Å), 2 Ti at 2.59 Å and 2 Hf at 2.80 Å"}, "shortest_distances_of_other_pairs_Å": {"Ti–Ti": 3.77, "Pd–Pd": 3.77}, "lowest_mixture_of_other_formulas": [{"formula": "Hf3Ni3As4", "space_group": "I-43d", "share_of_atoms": 0.498, "formation_energy_eV_per_atom": -0.851, "structure_is_from": "Alexandria"}, {"formula": "Ti3Ni4As4", "space_group": "Pm", "share_of_atoms": 0.333, "formation_energy_eV_per_atom": -0.76, "structure_is_from": "OQMD"}, {"formula": "HfPd5As", "space_group": "P4/mmm", "share_of_atoms": 0.084, "formation_energy_eV_per_atom": -0.684, "structure_is_from": "Alexandria"}, {"formula": "Hf3Pd4As4", "space_group": "Pm", "share_of_atoms": 0.075, "formation_energy_eV_per_atom": -0.847, "structure_is_from": "OQMD"}, {"formula": "NiPd2As2", "space_group": "Ibam", "share_of_atoms": 0.01, "formation_energy_eV_per_atom": -0.381, "structure_is_by_analogy": true}], "energy_above_that_mixture_meV_per_atom": 9}, "notes_on_the_results": {"notes": ["Through its 5 As, Hf1 shares edges with 4 Hf, 2 Ti, 5 Ni and 1 Pd, and corners with 4 Ti, 5 Ni and 3 Pd. Through its 5 As, Hf2 shares edges with 4 Hf, 4 Ni and 2 Pd, and corners with 4 Ti, 6 Ni and 2 Pd. Through its 5 As, Ti shares edges with 2 Hf, 2 Ti, 5 Ni and 1 Pd, and corners with 8 Hf, 5 Ni and 3 Pd. Through its 4 As, Ni1 shares edges with 3 Hf, 1 Ti and 2 Ni, and corners with 3 Hf, 3 Ti, 6 Ni (Ni–As–Ni 104 to 129°) and 2 Pd. Through its 4 As, Ni2 shares edges with 3 Hf, 2 Ti and 2 Ni, and corners with 3 Hf, 2 Ti, 4 Ni (Ni–As–Ni 104 to 126°) and 4 Pd. Through its 4 As, Ni3 shares edges with 3 Hf, 2 Ti and 2 Pd, and corners with 5 Hf and 8 Ni (Ni–As–Ni 103 to 129°). Through its 4 As, Pd shares edges with 3 Hf, 1 Ti and 2 Ni, and corners with 5 Hf, 3 Ti, 6 Ni and 2 Pd (Pd–As–Pd 97°).", "No lower state came from starting with parallel or opposed spins.", "It has no gap, as the valence and conduction bands overlap, by at least 0.22 eV.", "With spin–orbit coupling it has no gap, as the valence and conduction bands overlap by at least 0.19 eV. Without it there is none, as they overlap by at least 0.22 eV. The two overlaps come from different k-points, so a change in them needn't all be the coupling's."]}, "run_times": {"relaxation_and_ground_state": ["The learned potential PET-OMat, first guess at the structure, which DFT may not use (11 atoms): 7 s on 4 vCPUs (Intel Xeon).", "r²SCAN single point, 4 runs (11 atoms): from 28 s to 34 s (both of those: 192 k-points, light settings) on 4 vCPUs (AMD EPYC), summing to 2.1 min.", "r²SCAN single point, 8 runs: from 15 s (11 atoms, 192 k-points, spin-polarised, light settings) to 51 s (22 atoms, 96 k-points, spin-polarised, light settings) on 16 vCPUs (AMD EPYC), summing to 4.4 min.", "r²SCAN relaxation (11 atoms, 216 k-points, 6 steps): 27 s on 16 vCPUs (AMD EPYC).", "r²SCAN single point with band energies, 3 runs (11 atoms, 252 k-points): from 20 s (bands at 40 k-points) to 1.7 min (bands at 1,147 k-points) on 16 vCPUs (AMD EPYC), summing to 2.7 min.", "r²SCAN single point with band energies (11 atoms, 252 k-points, bands at 10 k-points): 42 s on 4 vCPUs (AMD EPYC).", "r²SCAN single point with density of states (11 atoms, 96 k-points, 768-point k-mesh for the density of states): 24 s on 16 vCPUs (AMD EPYC).", "r²SCAN+SOC single point with density of states (11 atoms, 96 k-points, 768-point k-mesh for the density of states): 85 s on 16 vCPUs (AMD EPYC).", "r²SCAN+SOC single point with band energies (11 atoms, 96 k-points, bands at 15 k-points): 45 s on 16 vCPUs (AMD EPYC).", "Together these used 2.9 vCPU-hours."]}}